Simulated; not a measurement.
{"formula": "ZrTiCSb", "space_group": "P-6m2", "property": "plasma frequency and Fermi velocity", "method": {"name": "r²SCAN", "program": "The DFT code and BoltzTraP2 26.3.1", "known_error": "In our tests on 28 metals, its plasma frequencies missed the measured ones by 13% in the median and were mostly too high, most of all in the magnets Fe and FeSn, at 1.7 and 2.6 times the measured."}, "notes": ["BoltzTraP2 interpolated the bands from 132 irreducible k-points. The sums over the Fermi surface are at 300 K, without spin–orbit coupling. The plasma frequency is Drude's, unscreened. All electrons are taken to have one mean free path λ, which isn't calculated. Correlations that make electrons heavier are left out."], "structure": {"cell": {"a": 3.351, "c": 13.539}, "sites": [["Zr", "2g", 0, 0, 0.3278], ["Ti", "2h", "1/3", "2/3", 0.1571], ["C", "2i", "2/3", "1/3", 0.2344], ["Sb", "1a", 0, 0, 0], ["Sb", "1d", "1/3", "2/3", 0.5]], "relaxed_in": "r²SCAN", "starting_structure": "a calculated one from the Open Quantum Materials Database"}, "values": {"plasma_frequency_eV": 4.59, "rms_fermi_velocity_1e5_m_per_s": 4.8, "resistivity_times_mean_free_path_1e-16_ohm_m2": 11.8, "lowest_plasma_frequency_eV": 3.22, "highest_plasma_frequency_eV": 5.14, "resistivity_times_mean_free_path_along_best_axis_1e-16_ohm_m2": 9.42, "resistivity_times_mean_free_path_along_worst_axis_1e-16_ohm_m2": 24.3}, "ground_state": {"method": "r²SCAN", "program": "dft", "energy_above_hull_meV_per_atom": 85, "magnetic_order": "none"}, "notes_on_the_results": {"notes": ["The plasma frequency is 5.14 eV in the ab plane and 3.22 along c, with a root mean square of 4.59. On their own k-mesh, these sums have 0.58 states per eV and atom at the Fermi level.", "The resistivity times λ is 9.42 × 10⁻¹⁶ Ω m² in the ab plane and 24.3 along c, with a harmonic mean of 11.8."]}, "run_times": {"this_property": ["r²SCAN single point with band energies, 2 runs (8 atoms, 432 k-points): 22 s (bands at 72 k-points) and 29 s (bands at 132 k-points) on 4 vCPUs (Intel Xeon).", "r²SCAN single point with band energies (8 atoms, 432 k-points, bands at 320 k-points): 10 s on 16 vCPUs (AMD EPYC).", "BoltzTraP2, band interpolation and Boltzmann transport, 2 runs (8 atoms, 7 bands): 4 s (132 irreducible k-points) and 5 s (72 irreducible k-points) on 4 vCPUs (AMD EPYC).", "Together these used 6.7 vCPU-minutes."]}}